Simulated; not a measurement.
{"material": "amorphous As₂₇Se₇₃", "family": "selector and phase-change alloys", "design": {"base": "Se", "second": "As", "second_percent": 27, "third": null, "third_percent": 0, "fourth": null, "fourth_percent": 0}, "nominal_atomic_percent": {"As": 27.0, "Se": 73.0}, "method": "One cell of this glass, which learned potentials quenched from the melt and DFT then relaxed. One cell's values scatter about the glass's. The melts were cooled under a load, which was chosen to bring six trial glasses near their measured densities. So fast a quench leaves more disorder than a real glass has, and the composition may really crystallise or unmix. The cells were relaxed in r²SCAN+rVV10 at one k-point, without spin, first by VASP and then more tightly by our DFT code, which moved this cell's atoms by up to 0.43 Å. The density, the neighbours, the spectrum and HSE06's levels are our DFT code's, of the cells as it left them. The moduli, the formation energy and any dielectric constant are VASP's, of the cells as VASP had left them. A cell counts as relaxed if no force is over 0.15 eV/Å. A learned potential proposes how the ions follow a strain or a field, and directions in which it slides are pinned. That can leave one cell's modulus a fifth too high. The moduli are Voigt's averages, an upper bound. Neighbours are counted within 0.4 Å of the sum of their covalent radii but not across four-membered rings, and their means are over the atoms. The mean bond length averages each kind of bond's median. The formation energy is from the elements' crystals and molecules, whose runs had their own cutoff and k-meshes, with no correction. The electrons' responses are plain r²SCAN's. The spectrum is our DFT code's, of independent electrons on a 2×2×2 mesh, with the empty bands raised by HSE06's shift. Tauc's line is fitted where α is 100,000 to 400,000 per cm. The index is at 1550 nm, from that spectrum alone. The index leaves out the defects' absorption, below the Tauc gap or under 0.25 eV in r²SCAN. From that cut up to the foot of the range of Tauc's fit, or to 0.2 eV above the cut if that is higher, ε₂ is capped by a curve of Tauc's form, (1 − cut/E)², which is scaled to meet the spectrum there, so that ε₂ falls to zero with no step. That shape is a choice. The cut, and the share of ε₂ that the cap keeps, are the whole glass's. A nearly gapless cell's index can be a fifth from the others'. In plain r²SCAN this cell's gap is 0.39 eV at Γ, but 0.34 eV on the spectrum's mesh, so a gap at Γ overstates its band gap.", "check_against_measurements": {"summary": "Against measurements on chalcogenide films and glasses, this method's mean error, and its root-mean-square error in a change, were: density 3% low and 4% (32 cases, and 1 with no value); Young's modulus 14% low and 20% (32 cases); index 7% high and 11% (18 cases); dielectric constant κ 4% high and 24% (8 cases, and 2 with no value); Tauc gap 22% low and 29% (27 cases). Over amorphous materials of all sorts, they were 1% high and 2% for 50 bond lengths, and 1% high and 13% for 53 coordination numbers. Between like materials the Tauc gap did no better than predicting no change. There were too few cases to judge dielectric constant κ. No formation energy or thermal conductivity was compared. The check didn't have the cap on the spectrum, or our DFT code's relaxation, spectra and levels, so the errors with those are untested.", "properties": {"density": {"bar": "met", "least_change_taken_as_resolved": "10%"}, "Young's modulus": {"bar": "missed, with an error in a change of 20%, against a bar of 13% and 44% for predicting no change", "least_change_taken_as_resolved": "22%"}, "refractive index": {"bar": "missed, with an error in a change of 11%, against a bar of 3.5% and 22% for predicting no change", "least_change_taken_as_resolved": "13%"}, "mean bond length": {"bar": "missed, with an error in a change of 2.7% among films, against a bar of 2% and 22% for predicting no change", "least_change_taken_as_resolved": "4%"}, "mean coordination number": {"bar": "missed, with an error in a change of 13% (15% among films), against a bar of 10% and 69% for predicting no change", "least_change_taken_as_resolved": "17%"}}, "failed": {"Tauc gap, between like materials": "an error in a change of 29%, against a bar of 9% and 24% for predicting no change"}}, "atoms_in_the_cell": {"As": 28, "Se": 75}, "density_g_per_cm3": 4.376, "youngs_modulus_gpa": null, "mean_coordination": 2.291, "mean_bond_length_angstrom": 2.41, "formation_energy_ev_per_atom": 0.008, "refractive_index": 2.769, "tauc_gap_ev": 1.613, "bulk_modulus_gpa": null, "shear_modulus_gpa": null, "hse06_gap_between_levels_at_gamma_ev": 0.682, "failures": ["It gave no response to a field. As VASP had left it, its gap in r²SCAN is under 0.25 eV, which is too narrow for a finite field."], "structure_from_the_learned_potential": {"cubic_cell_side_angstrom": 14.453, "positions_angstrom": {"As": [[6.103, 10.976, 13.369], [11.445, 10.327, 3.796], [6.854, 5.002, 8.329], [5.802, 10.662, 9.572], [4.78, 12.141, 5.372], [6.447, 8.443, 6.72], [8.035, 12.136, 1.134], [13.455, 7.906, 5.076], [12.89, 12.535, 1.299], [13.98, 11.428, 11.195], [8.567, 11.656, 5.272], [1.295, 13.819, 9.402], [8.597, 0.312, 3.787], [5.145, 0.212, 1.235], [3.484, 8.1, 1.848], [11.682, 3.506, 12.098], [1.654, 2.285, 5.667], [1.857, 4.766, 7.988], [12.377, 4.614, 8.585], [2.641, 8.382, 8.864], [13.579, 0.831, 3.652], [1.94, 12.77, 3.983], [8.56, 0.18, 8.619], [3.562, 1.021, 12.649], [13.484, 7.421, 10.162], [8.08, 3.265, 2.037], [4.689, 2.704, 9.609], [6.274, 6.047, 1.553]], "Se": [[12.126, 9.921, 10.024], [5.67, 3.118, 7.469], [11.91, 3.832, 5.236], [13.427, 10.375, 5.222], [8.255, 5.58, 2.781], [10.862, 9.509, 11.969], [1.255, 10.557, 3.401], [4.895, 4.05, 2.054], [7.29, 1.123, 10.438], [2.318, 2.621, 9.086], [5.644, 2.34, 13.122], [8.873, 8.917, 0.322], [4.576, 10.338, 11.655], [9.84, 10.436, 6.879], [13.008, 1.452, 12.008], [1.092, 13.648, 11.715], [3.387, 1.124, 4.401], [2.884, 5.903, 13.67], [12.16, 0.688, 14.083], [9.66, 13.746, 1.893], [0.665, 12.42, 0.383], [8.598, 4.671, 13.416], [2.084, 2.212, 14.187], [9.573, 2.586, 12.926], [11.642, 5.305, 0.975], [7.027, 0.889, 14.356], [10.381, 0.123, 10.212], [3.159, 11.451, 7.054], [11.667, 12.851, 13.703], [8.31, 10.039, 2.326], [12.34, 10.223, 1.555], [6.102, 12.795, 2.421], [2.849, 4.36, 5.81], [12.919, 3.794, 14.175], [9.102, 4.018, 8.46], [0.664, 2.706, 3.536], [9.876, 2.337, 3.369], [0.538, 6.752, 13.89], [5.478, 7.676, 3.133], [12.179, 7.349, 0.048], [6.24, 2.787, 3.502], [7.736, 12.234, 12.106], [0.437, 11.571, 8.973], [14.056, 4.888, 10.262], [13.766, 0.653, 8.667], [8.851, 8.319, 6.423], [1.193, 9.715, 11.675], [6.055, 8.307, 9.102], [12.089, 13.489, 9.034], [9.137, 6.485, 10.303], [6.727, 11.989, 6.829], [14.443, 7.254, 2.983], [11.31, 7.922, 3.946], [3.6, 6.144, 8.888], [9.049, 2.054, 7.17], [12.226, 1.552, 5.592], [7.392, 5.582, 11.649], [2.991, 9.125, 6.553], [11.694, 6.941, 8.607], [6.909, 8.701, 13.507], [13.684, 4.698, 6.505], [8.065, 10.758, 10.351], [4.103, 13.487, 13.828], [4.754, 0.022, 5.992], [0.067, 13.688, 5.212], [10.739, 7.182, 12.255], [5.163, 0.337, 9.753], [9.912, 13.66, 5.531], [2.262, 6.949, 3.579], [1.535, 13.994, 1.875], [3.434, 10.46, 2.303], [6.706, 6.098, 6.156], [0.354, 7.981, 8.208], [0.96, 9.029, 13.936], [2.252, 3.964, 12.59]]}}, "structure_relaxed_by_dft": {"cubic_cell_side_angstrom": 14.492, "positions_angstrom": {"As": [[6.206, 10.916, 13.466], [11.49, 10.455, 3.699], [6.81, 4.894, 8.188], [5.666, 10.477, 9.703], [4.762, 12.102, 5.439], [6.368, 8.39, 6.741], [8.168, 12.116, 1.122], [13.502, 7.925, 4.87], [12.91, 12.711, 1.143], [13.88, 11.587, 11.121], [8.431, 11.644, 5.289], [1.252, 13.823, 9.343], [8.595, 0.285, 3.748], [5.228, 0.072, 1.262], [3.703, 8.148, 1.918], [11.696, 3.82, 12.366], [1.706, 2.235, 5.728], [1.849, 4.745, 8.141], [12.393, 4.45, 8.651], [2.575, 8.427, 8.844], [13.679, 0.783, 3.65], [2.018, 12.755, 3.892], [8.672, 0.212, 8.814], [3.656, 1.016, 12.767], [13.398, 7.502, 10.059], [8.076, 3.312, 2.161], [4.744, 2.772, 9.65], [6.38, 6.203, 1.778]], "Se": [[12.124, 9.836, 9.76], [5.688, 2.943, 7.473], [12.012, 3.726, 5.302], [13.519, 10.35, 5.111], [8.408, 5.626, 2.879], [10.92, 9.643, 11.809], [1.256, 10.563, 3.272], [4.962, 4.244, 2.292], [7.414, 1.28, 10.573], [2.36, 2.629, 9.243], [5.659, 2.352, 13.374], [9.21, 9.03, 0.265], [4.639, 10.04, 11.893], [9.767, 10.319, 6.773], [13.15, 1.887, 12.052], [0.826, 13.677, 11.654], [3.434, 1.104, 4.4], [2.416, 5.793, 13.962], [12.31, 0.813, 14.0], [9.692, 13.851, 1.818], [0.666, 12.505, 0.299], [8.615, 4.824, 13.632], [2.083, 2.074, 14.379], [9.7, 2.744, 13.311], [11.869, 5.464, 1.31], [7.104, 0.848, 14.469], [10.535, 0.386, 10.351], [3.057, 11.524, 7.061], [11.732, 13.041, 13.547], [8.536, 10.02, 2.311], [12.361, 10.404, 1.439], [6.218, 12.694, 2.426], [2.793, 4.368, 5.92], [13.036, 3.992, 14.442], [9.109, 4.001, 8.189], [0.692, 2.684, 3.606], [9.873, 2.334, 3.485], [0.025, 6.674, 13.588], [5.664, 7.957, 3.307], [12.496, 7.458, 0.224], [6.273, 2.896, 3.683], [7.553, 12.349, 12.019], [0.359, 11.58, 8.93], [13.964, 4.806, 10.383], [13.823, 0.566, 8.47], [8.744, 8.252, 6.227], [1.066, 9.817, 11.713], [6.246, 8.195, 9.146], [12.089, 13.594, 9.141], [9.296, 6.36, 10.435], [6.664, 11.912, 6.938], [0.241, 7.267, 2.864], [11.346, 8.032, 3.742], [3.578, 6.206, 8.97], [9.087, 1.938, 7.129], [12.204, 1.417, 5.547], [7.454, 5.538, 11.752], [2.896, 9.215, 6.527], [11.7, 6.808, 8.495], [7.225, 8.738, 13.503], [13.801, 4.459, 6.65], [7.941, 10.784, 10.361], [4.169, 13.464, 13.821], [4.871, 14.478, 5.916], [0.177, 13.7, 5.189], [10.731, 7.307, 12.053], [5.297, 0.424, 10.019], [9.829, 13.618, 5.517], [2.456, 7.108, 3.683], [1.582, 14.026, 1.803], [3.222, 10.499, 1.834], [6.406, 6.054, 6.103], [0.331, 7.921, 8.142], [0.606, 9.03, 13.855], [1.949, 3.862, 12.827]]}}, "structure_as_vasp_had_left_it": {"cubic_cell_side_angstrom": 14.482, "positions_angstrom": {"As": [[6.221, 10.911, 13.477], [11.441, 10.46, 3.698], [6.788, 4.954, 8.113], [5.737, 10.556, 9.713], [4.788, 12.125, 5.485], [6.36, 8.479, 6.693], [8.135, 12.116, 1.165], [13.407, 7.987, 5.022], [12.946, 12.588, 1.162], [13.916, 11.521, 11.174], [8.459, 11.692, 5.325], [1.261, 13.803, 9.375], [8.607, 0.308, 3.764], [5.188, 0.101, 1.239], [3.466, 8.158, 1.812], [11.744, 3.768, 12.47], [1.676, 2.278, 5.68], [1.853, 4.759, 8.091], [12.388, 4.479, 8.597], [2.615, 8.407, 8.836], [13.646, 0.816, 3.607], [1.979, 12.775, 3.942], [8.707, 0.263, 8.81], [3.642, 1.0, 12.72], [13.446, 7.444, 10.106], [8.031, 3.278, 2.115], [4.739, 2.787, 9.571], [6.193, 6.019, 1.546]], "Se": [[12.129, 9.84, 9.849], [5.687, 2.992, 7.391], [12.008, 3.807, 5.233], [13.455, 10.423, 5.14], [8.259, 5.644, 2.686], [10.969, 9.568, 11.908], [1.233, 10.568, 3.37], [4.823, 4.083, 2.302], [7.394, 1.305, 10.549], [2.363, 2.612, 9.136], [5.656, 2.346, 13.311], [9.194, 9.039, 0.337], [4.681, 10.032, 11.879], [9.787, 10.353, 6.805], [13.167, 1.81, 12.145], [0.854, 13.669, 11.684], [3.423, 1.096, 4.413], [2.779, 5.788, 13.716], [12.23, 0.723, 14.05], [9.699, 13.831, 1.844], [0.725, 12.402, 0.333], [8.571, 4.744, 13.573], [2.111, 2.101, 14.331], [9.664, 2.68, 13.198], [11.855, 5.52, 1.313], [7.081, 0.852, 14.439], [10.56, 0.496, 10.347], [3.079, 11.475, 7.084], [11.733, 12.93, 13.573], [8.48, 10.021, 2.373], [12.376, 10.284, 1.475], [6.193, 12.755, 2.461], [2.791, 4.401, 5.856], [12.956, 3.829, 0.127], [9.095, 4.076, 8.075], [0.706, 2.692, 3.526], [9.846, 2.383, 3.471], [0.363, 6.625, 13.732], [5.533, 7.842, 2.991], [12.435, 7.329, 0.027], [6.267, 2.891, 3.697], [7.596, 12.344, 12.047], [0.36, 11.558, 8.965], [13.966, 4.809, 10.332], [13.821, 0.56, 8.485], [8.744, 8.301, 6.238], [1.129, 9.765, 11.725], [6.177, 8.256, 9.096], [12.084, 13.605, 9.195], [9.282, 6.315, 10.401], [6.697, 11.969, 6.987], [0.053, 7.26, 2.986], [11.287, 8.036, 3.82], [3.593, 6.174, 8.967], [9.074, 1.973, 7.092], [12.2, 1.5, 5.515], [7.434, 5.544, 11.703], [2.91, 9.177, 6.51], [11.711, 6.847, 8.527], [7.247, 8.733, 13.52], [13.79, 4.546, 6.579], [8.018, 10.784, 10.388], [4.157, 13.445, 13.801], [4.822, 0.016, 5.992], [0.129, 13.752, 5.192], [10.766, 7.215, 12.042], [5.299, 0.442, 9.924], [9.872, 13.66, 5.535], [2.313, 7.005, 3.613], [1.565, 13.994, 1.803], [3.406, 10.523, 2.216], [6.38, 6.145, 6.036], [0.356, 7.917, 8.169], [0.663, 8.99, 13.89], [1.917, 3.853, 12.768]]}}, "notes_on_the_results": {"why_null": "Values of youngs_modulus_gpa, bulk_modulus_gpa and shear_modulus_gpa that aren't known to be sound are left out."}, "run_times": ["melt and quench on a learned NEP in LAMMPS, and an anneal on PET-MAD-S 1.6, 6 runs (97 to 103 atoms): 1,077 to 1,174 s each on 4 vCPUs (AMD EPYC).", "r²SCAN+rVV10 relaxation in our DFT code, 6 runs (97 to 103 atoms): 100 to 579 s each on 8 vCPUs (AMD EPYC).", "r²SCAN optical spectrum and HSE06 levels in our DFT code, 6 runs (97 to 103 atoms): 118 to 340 s each on 16 vCPUs (AMD EPYC, Intel Xeon)."]}